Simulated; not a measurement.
{"formula": "Ca2Ni3Cu", "space_group": "R-3m", "property": "electron–phonon coupling and superconductivity", "method": {"name": "Harmonic phonons and their coupling to the electrons by linear response in r²SCAN, without spin–orbit coupling, and then the isotropic Eliashberg equations, with an assumed μ* of 0.13, the conventional value (arXiv:cond-mat/9604124), which we take at the phonons' root mean square energy", "program": "dft", "known_error": "In our tests on 39 superconductors it gave 0.3 to 5.5 times the measured transition temperature, and typically 1.3 times, on 20 its λ was typically 1.5 times the value inferred from experiment, and a few metals that hardly superconduct, or don't, got transitions of up to 12 K."}, "notes": ["The mesh of phonons stands for a supercell 12 Å wide. The electrons' smearing of 0.4 eV, with which the phonons were calculated, can hide a weak charge-density wave. For the sums over the Fermi surface, the phonons and their coupling were interpolated onto a much denser mesh.", "With an eighth of the points on the mesh for the Fermi surface, λ comes out within 1%. The full mesh's density of states is within 3% of the converged one. The phonons' own mesh wasn't refined. At q = (0, 0, 1.5) and q = (0.5, 0, 0.5) in the reciprocal axes of the cell that is given, where a distortion would double the primitive cell, the phonons are merely interpolated, so an instability there could be missed.", "A transition temperature of zero means that none was found down to 0.1 K."], "values": {"electron_phonon_coupling_lambda": 0.25, "lambda_by_the_element_that_moves": {"Ca": 0.06, "Ni": 0.15, "Cu": 0.04}, "three_lowest_branches_share_of_lambda_percent": 24, "most_strongly_coupled_share_of_the_zone_that_gives_half_of_lambda_percent": 45, "superconducting_temperature_K": 0.0, "superconducting_temperature_at_other_mu_star_K": {"0.10": 0, "0.16": 0}, "superconducting_temperature_anisotropic_K": 0.0, "sommerfeld_coefficient_with_phonon_enhancement_mJ_per_K2_per_mol_of_formula_units": 13, "states_of_both_spins_at_fermi_level_per_eV_per_atom": 0.72, "plasma_energy_eV": 3.6, "root_mean_square_fermi_speed_1e6_m_per_s": 0.33, "coupling_weighted_logarithmic_mean_phonon_energy_meV": 17, "coupling_weighted_root_mean_square_phonon_energy_meV": 18, "lambda_times_mean_square_phonon_energy_meV2": 85, "phonon_energy_below_which_half_of_lambda_lies_meV": 18, "highest_phonon_energy_meV": 32}, "structure": {"cell": {"a": 5.086, "c": 12.388}, "sites": [["Ca", "6c", 0, 0, 0.376], ["Ni", "9d", 0.5, 0, 0.5], ["Cu", "3a", 0, 0, 0]], "relaxed_in": "r²SCAN", "starting_structure": "a calculated one from the Alexandria database"}, "ground_state": {"method": "r²SCAN", "program": "dft", "energy_above_hull_meV_per_atom": 5, "magnetic_order": "none"}, "run_times": {"this_property": ["r²SCAN single point, 2 runs (6 atoms): 5 s (98 k-points) and 19 s (1,024 k-points) on 4 vCPUs (Intel Xeon).", "r²SCAN relaxation (6 atoms, 432 k-points, 2 steps): 10 s on 4 vCPUs (Intel Xeon).", "r²SCAN DFPT electron–phonon coupling with its ground state, Boltzmann resistivity and Eliashberg equations (6 atoms, 432 k-points, 16-point q-mesh, 8,192-point fine k- and q-mesh): 18 min on 60 vCPUs (Intel Xeon).", "Together these used 18 vCPU-hours."]}}